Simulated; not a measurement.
{"formula": "GdPdGe", "space_group": "Pmmn", "property": "Bader charges", "method": {"name": "r²SCAN, with Bader's analysis of the density", "program": "our DFT code", "known_error": "In our tests on over 100 crystals, our DFT code's and VASP's mean charges of an element differed by 0.01 e in the median, and by about 0.3 e at most, in perchlorates, where our DFT code's match a calculation with all the electrons."}, "notes": ["Sites are numbered by element in the order of the structure's list, and are given only where an element's atoms differ by 0.05 e or more.", "A Bader charge is not an oxidation state: in a salt it's usually smaller, and in an alloy it also counts how the atoms share the space.", "Our own script averages the atoms' charges, and gives any maximum of the density on a bond between two like atoms of a non-metal or metalloid to those atoms.", "Electrons between the atoms, as in an electride, count as an atom's unless the density has a maximum there.", "The remaining notes are on the crystal's structure and ground state.", "r²SCAN can choose the wrong magnetic order in a metal."], "caution": "The crystal's structure or ground state is in some doubt; see the notes after the results.", "values": {"mean_charges_e": {"Gd": 1.59, "Pd": -0.96, "Ge": -0.63}, "charges_of_unlike_sites_e": {"Ge1": -0.7, "Ge2": -0.56}, "mean_basin_volumes_Å3": {"Gd": 17.3, "Pd": 21.8, "Ge": 20.4}}, "structure": {"origin_choice": 2, "cell": {"a": 4.422, "b": 14.172, "c": 7.597}, "sites": [["Gd", "2a", 0.25, 0.25, 0.2029], ["Gd", "2b", 0.25, 0.75, 0.2105], ["Gd", "4e", 0.25, 0.0019, 0.2852], ["Pd", "4e", 0.25, 0.1411, 0.5759], ["Pd", "4e", 0.25, 0.5961, 0.9181], ["Ge", "4e", 0.25, 0.1058, 0.9079], ["Ge", "4e", 0.25, 0.6542, 0.5902]], "relaxed_in": "r²SCAN", "starting_structure": "a calculated one from the Open Quantum Materials Database"}, "ground_state": {"method": "r²SCAN", "program": "our DFT code", "energy_above_hull_meV_per_atom": 0, "magnetic_order": "antiferromagnetic", "kind_of_order_is_decided_in_this_method": false}, "notes_on_the_results": {"notes": ["The remaining notes are on the crystal's structure and ground state.", "The magnetic order is undecided, since the lowest states are too close to rank with confidence."]}, "run_times": {"this_property": ["Our DFT code, r²SCAN single point with Bader charges (24 atoms, 210 k-points, spin-polarised): 7.5 min on 16 vCPUs (AMD EPYC)."]}}